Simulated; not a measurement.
{"formula": "CmSeI", "space_group": "Pmmn", "property": "band gap", "method": {"name": "HSE06, without phonons or spin–orbit coupling, but for the values that name the coupling", "program": "dft", "known_error": "We have no test on such magnets, and in our tests on four magnetic dioxides of actinides HSE06 missed the measured gap by 0.3 eV on average."}, "notes": ["Whether the gap is direct is judged in the zone of the magnetic cell, which is twice as large as the crystal's primitive cell and folds its bands.", "That is with the moments along c, and is only an estimate, since a magnet's band edges may be other states in the two methods.", "The remaining notes are on the crystal's structure and ground state.", "Nearly all the compounds of Cm from which the hull is built are copies of like elements' compounds, so a missing competing phase is likelier than usual.", "r²SCAN+rVV10 can choose the wrong magnetic order, or give one to a crystal that really has none."], "values": {"band_gap_eV": 3.08, "gap_type": "direct", "least_direct_gap_eV": 3.08, "band_gap_with_spin_orbit_eV": 2.86}, "structure": {"origin_choice": 2, "cell": {"a": 4.339, "b": 5.724, "c": 8.865}, "sites": [["Cm", "2a", 0.25, 0.25, 0.1324], ["Se", "2b", 0.25, 0.75, 0.0876], ["I", "2b", 0.25, 0.75, 0.6198]], "relaxed_in": "r²SCAN+rVV10", "starting_structure": "a guess, made by putting other elements into another crystal's structure, with its cell estimated from like compounds, by learned potentials and a fit to DFT's volumes"}, "ground_state": {"method": "r²SCAN+rVV10", "program": "dft", "energy_above_hull_meV_per_atom": 26, "band_gap_eV": 2.44, "band_gap_with_spin_orbit_eV": 2.21, "magnetic_order": "antiferromagnetic"}, "notes_on_the_results": {"notes": ["The gap with spin–orbit coupling is HSE06's, less the 0.22 eV that the coupling takes from the gap in r²SCAN+rVV10 on this structure."]}, "run_times": {"this_property": ["HSE06 single point with band energies (12 atoms, 20 k-points, bands at 9 k-points, spin-polarised): 16 min on 16 vCPUs (Intel Xeon)."]}}